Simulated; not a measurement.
{"formula": "LaV(PO4)2", "space_group": "C2", "property": "dielectric response", "method": {"name": "r²SCAN+U (U = 1 eV on V) finite displacements for the vibrations and the Born charges, by forces and Berry phases, and HSE06 perturbation theory for the electronic permittivity, at 0 K, in its magnetic order and averaged over that order's domains", "program": "dft", "known_error": "In our tests of this method on magnetic insulators in which HSE06 gave a value, most of them with a U, the electronic permittivity was typically 5% from the measured one (12 crystals, whose mean errors reached 10%), and the static one typically 7% (15, many measured at room temperature, whose mean errors reached 21%)."}, "notes": ["Perturbation theory here doesn't take r²SCAN with spin, so the electronic permittivity is HSE06's, on the same structure.", "The indices and the reflectance, at normal incidence, hold well below the gap and above the vibrations, and the polarisability is by Clausius and Mossotti's relation. A single permittivity is a mean over directions, and the single index and the reflectance follow from the mean electronic permittivity. The principal indices are listed lowest first, and the birefringence is their spread.", "Tensors have x along a and y in the plane of a and b, and a Born tensor is that of the atom at its site's listed position, with a row for each direction of the field. An element's sites are numbered in the structure's order.", "The listed frequencies are harmonic, at Γ and transverse, with each degenerate set given once. Stability away from Γ wasn't calculated.", "The static permittivity is for a cell that keeps its shape, so it leaves out any part from a piezoelectric strain.", "The remaining notes are on the crystal's structure and ground state.", "In our tests on oxides, the gap in r²SCAN with a U missed measured ones by 0.5 eV on average, and was about as often too wide as too narrow.", "r²SCAN+U can choose the wrong magnetic order, or give one to a crystal that really has none."], "structure": {"cell": {"a": 7.942, "b": 5.236, "c": 7.281, "beta": 93.92}, "sites": [["La", "2a", 0, 0, 0], ["V", "2b", 0, 0.9639, 0.5], ["P", "4c", 0.1313, 0.4598, 0.2787], ["O", "4c", 0.0088, 0.2313, 0.2969], ["O", "4c", 0.0345, 0.7161, 0.2805], ["O", "4c", 0.1997, 0.4249, 0.087], ["O", "4c", 0.2385, 0.9528, 0.5599]], "relaxed_in": "r²SCAN+U (U = 1 eV on V)", "starting_structure": "a calculated one from the Alexandria database"}, "values": {"static_permittivity": 12.0, "electronic_permittivity": 3.15, "ionic_permittivity": 8.86, "refractive_index": 1.77, "principal_refractive_indices": [1.752, 1.759, 1.813], "birefringence": 0.062, "reflectance_below_the_gap": 0.078, "electronic_polarisability_Å3_per_formula_unit": 15.1, "static_permittivity_tensor": [[12.1, 0, 0.77], [0, 15.5, 0], [0.77, 0, 8.38]], "electronic_permittivity_tensor": [[3.2, 0, 0.1], [0, 3.07, 0], [0.1, 0, 3.18]], "born_charges_e": [{"site": "La", "mean": 4.19, "tensor": [[3.86, 0, 0.31], [0, 3.9, 0], [-0.37, 0, 4.82]]}, {"site": "V", "mean": 3.73, "tensor": [[4.5, 0, -0.24], [0, 3.19, 0], [0.83, 0, 3.5]]}, {"site": "P", "mean": 3.93, "tensor": [[3.9, 0, 0.7], [0.06, 4.26, 0.09], [0.1, 0.12, 3.62]]}, {"site": "O1", "mean": -2.02, "tensor": [[-1.58, -0.96, 0.21], [-0.78, -2.46, 0.21], [0.09, 0.15, -2.03]]}, {"site": "O2", "mean": -1.99, "tensor": [[-1.41, 0.78, -0.06], [0.76, -2.68, -0.1], [0.06, -0.07, -1.88]]}, {"site": "O3", "mean": -1.93, "tensor": [[-2.12, -0.23, 0.36], [-0.23, -1.54, -0.15], [0.59, -0.19, -2.11]]}, {"site": "O4", "mean": -1.95, "tensor": [[-2.97, 0, -1.24], [0.03, -1.13, 0.03], [-1.07, 0, -1.75]]}], "infrared_active_frequencies_cm-1": [85, 93, 143, 157, 174, 179, 208, 216, 231, 237, 263, 305, 319, 367, 412, 438, 444, 460, 470, 530, 539, 560, 562, 645, 665, 937, 967, 971, 977, 986, 1009, 1075, 1152], "permittivity_that_each_adds": [2.91, 1.37, 0.02, 0.03, 0.01, 0.96, 0.15, 0.01, 0.0, 0.35, 0.2, 0.81, 0.36, 0.02, 0.07, 0.0, 0.49, 0.0, 0.03, 0.09, 0.01, 0.02, 0.05, 0.11, 0.0, 0.05, 0.03, 0.23, 0.05, 0.17, 0.02, 0.23, 0.0], "other_optical_frequencies_cm-1": [], "highest_polar_longitudinal_frequency_cm-1": 1207}, "ground_state": {"method": "r²SCAN+U", "program": "dft", "energy_above_hull_meV_per_atom": 22, "magnetic_order": "antiferromagnetic"}, "notes_on_the_results": {"notes": ["Of the 8.86 that the ions add to the mean permittivity, 2.91 comes from the vibration at 85 cm⁻¹ (kinetic energy 46% O and 45% La), 1.37 from that at 93 cm⁻¹ (62% La, 18% O and 13% V) and 0.96 from that at 179 cm⁻¹ (52% O and 36% La). The polar vibrations' mean frequency, weighted by what each adds and taken over inverse squares, is 120 cm⁻¹.", "The lowest optical vibration's kinetic energy is 46% O and 45% La, and the highest one's 62% O and 38% P.", "For comparison, the crystal was relaxed again and calculated wholly in PBEsol, with a U of 2.4 eV on V. Its volume there is 0.9% smaller. Its gap on the k-mesh is then 1.74 eV. That gives a mean electronic permittivity of 3.60 and a static one of 12.1, with the lowest vibration at 93 cm⁻¹. That relaxation, and any run in PBEsol with phonons or Berry phases, count in this record's times, but not in its values."]}, "run_times": {"this_property": ["r²SCAN+U finite-difference Γ-point phonons with their ground state (24 atoms, 54 k-points, spin-polarised): 2.0 h on 16 vCPUs (AMD EPYC).", "r²SCAN+U single point with Berry-phase polarisation, 73 runs (24 atoms, 96 k-points, spin-polarised): 42 to 71 s each on 16 vCPUs (AMD EPYC), summing to 64 min.", "HSE06 single point (24 atoms, 16 k-points, spin-polarised): 8.3 min on 16 vCPUs (AMD EPYC).", "HSE06 DFPT permittivity and Born charges with their ground state (24 atoms, 16 k-points, further k-points of its own for the field's response, spin-polarised): 5.1 min on 32 vCPUs (AMD EPYC).", "PBEsol+U single point, 3 runs (24 atoms, spin-polarised): from 10 s (45 k-points) to 28 s (160 k-points) on 16 vCPUs (AMD EPYC), summing to 54 s.", "PBEsol+U single point, 2 runs (24 atoms, 24 k-points, spin-polarised, light settings): 22 to 24 s each on 4 vCPUs (AMD EPYC).", "PBEsol+U search for the lowest filling of the orbitals, 2 runs (24 atoms, 12 k-points, spin-polarised, light settings): 21 to 98 s each on 4 vCPUs (AMD EPYC).", "PBEsol+U relaxation (24 atoms, 45 k-points, spin-polarised, 6 steps): 22 s on 16 vCPUs (AMD EPYC).", "PBEsol+U single point with band energies, 2 runs (24 atoms, 160 k-points, spin-polarised): 63 s (bands at 46 k-points) and 68 s (bands at 146 k-points) on 16 vCPUs (AMD EPYC).", "PBEsol+U DFPT Γ-point phonons, permittivity and Born charges with their ground state (24 atoms, 54 k-points, further k-points of its own for the field's response, spin-polarised): 5.3 min on 16 vCPUs (AMD EPYC).", "Together these used 56 vCPU-hours."]}}